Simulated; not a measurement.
{"formula": "TlCr(SeO4)2", "space_group": "P-3", "property": "Bader charges", "method": {"name": "r²SCAN, with Bader's analysis of the density", "program": "our DFT code", "known_error": "In our tests on over 100 crystals, our DFT code's and VASP's mean charges of an element differed by 0.01 e in the median, and by about 0.3 e at most, in perchlorates, where our DFT code's match a calculation with all the electrons."}, "notes": ["A Bader charge is not an oxidation state: in a salt it's usually smaller, and in an alloy it also counts how the atoms share the space.", "Our own script averages the atoms' charges, and gives any maximum of the density on a bond between two like atoms of a non-metal or metalloid to those atoms.", "The values leave out spin–orbit coupling.", "The remaining notes are on the crystal's structure and ground state.", "r²SCAN can choose the wrong magnetic order, or give one to a crystal that really has none."], "caution": "The crystal's structure or ground state is in some doubt; see the notes after the results.", "structure": {"cell": {"a": 4.945, "c": 8.528}, "sites": [["Tl", "1a", 0, 0, 0], ["Cr", "1b", 0, 0, 0.5], ["Se", "2d", "1/3", "2/3", 0.2998], ["O", "2d", "1/3", "2/3", 0.1097], ["O", "6g", 0.0323, 0.3342, 0.3616]], "relaxed_in": "r²SCAN", "starting_structure": "a calculated one, made by putting other elements into a structure from the Materials Project or the Crystallography Open Database and relaxing it with the learned potential PET-OMat"}, "values": {"mean_charges_e": {"Tl": 0.87, "Cr": 1.97, "Se": 2.99, "O": -1.1}, "mean_basin_volumes_Å3": {"Tl": 30.9, "Cr": 7.6, "Se": 8.3, "O": 15.3}}, "ground_state": {"method": "r²SCAN", "program": "our DFT code", "energy_above_hull_meV_per_atom": 8, "magnetic_order": "antiferromagnetic", "kind_of_order_is_decided_in_this_method": false}, "notes_on_the_results": {"notes": ["The remaining notes are on the crystal's structure and ground state.", "The magnetic order is undecided, since the lowest states are too close to rank with confidence.", "Without a U, the gap in r²SCAN of a compound with moments on an open d shell can be several times too narrow."]}, "run_times": {"this_property": ["Our DFT code, r²SCAN single point with Bader charges (24 atoms, 144 k-points, spin-polarised): 62 s on 16 vCPUs (Intel Xeon)."]}}